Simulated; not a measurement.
{"material": "AlN with Y on 8.33% of the cation sites, as a (0001) film at -3% biaxial strain", "series": ["AlN with 4 X on cation sites, in a cell of 48 formula units, as a film at -3% strain: the element X changes", "AlN with 4 Y on cation sites, in a cell of 48 formula units, as a film: the strain changes", "Wurtzites with 4 Y on cation sites, in a cell of 48 formula units, as a film at -3% strain: the host changes", "AlN with n Y on cation sites, in a cell of 48 formula units, as a film at -3% strain: the number n changes"], "method": "Plane-wave PAW DFT in our DFT code, with static nuclei, in a neutral periodic cell of 48 formula units, Al44Y4N48. Structures were searched with the learned potential PET-MAD, which also proposed the steps, and relaxed on r²SCAN+rVV10's forces at the k-point (¼, ¼, ¼). Values in r²SCAN, PBEsol and LDA are each relaxed again in that functional, on its own lattice, and HSE06's are single points on the r²SCAN+rVV10 structures. Energies, gaps and charges are taken on four k-points that include Γ, after a search for lower electronic states, which also tries spin in the main method, and in the others if the gap is narrow. A gap is between the last filled and the first empty level there, a defect's included. The smooth cutoff is centred at 570 eV, or 510 eV in HSE06. The film is a bulk cell with no surfaces, whose plane is held at this strain from the same composition's stress-free wurtzite phase (positive is tensile). Its height is free. The cations are in one fixed quasi-random arrangement. Coordinations are Hoppe's effective ones, with their weighted bond lengths. The dopants' and vacancies' sites aren't searched again in the reversed state, so it can differ in energy. Uniform reversal is a climbing elastic band on which the columns of atoms along c are held in step. The atoms are otherwise free. A barrier is its top over the starting state. That top wasn't tested for a second unstable direction, so a lower way may lie beside it. The polarisation is half the charge that a reversal moves along c, by Berry phases. Those phases, and the images' and the reversed state's energies, are at (¼, ¼, ¼). The steepest slope is the field along c at which the band's own path would run downhill throughout. Nothing is relaxed in a field, so it only estimates the intrinsic coercive field. Real films switch by nuclei and moving walls, at lower fields. The free path holds no atoms, and its barrier depends on the cell's size. It was searched with PET-MAD, on which its way between the saddles rests. The other methods have only the saddle that is highest in the main one.", "known_errors": ["The checks against measurements give mean differences, for r²SCAN+rVV10 unless another method is named. Our marks were set beforehand. A value's is in brackets, and changes between compositions or stresses have to be within 50% of their size, with 80% going the right way.", "The polarisation, against the remanent one of AlScN, AlBN, AlYN, AlGdN, GaScN and ZnMgO films: 7% off on 15 values (mark 10%); the changes are 37% off; 6 of 6 go the right way. This met our marks.", "The steepest slope of a uniform reversal's energy against its polarisation, in stress-free cells, against alloy films' coercive fields: 4.0 times as large on 9 values (mark 50%). This missed our marks. In clamped AlScN it's 6 times. Films switch by nuclei and moving walls.", "That slope's relative changes, against those of coercive fields: the changes are 39% off; 12 of 14 go the right way. This met our marks.", "Barriers have no measured values. Other dopants weren't checked, nor the effects of vacancies.", "VASP's r²SCAN+rVV10 differs by 1% on 6 barriers (of 228 meV per formula unit on average).", "In undoped crystals, on 24 barriers (of 409 meV per formula unit on average), the differences from the RPA are 3% for r²SCAN+rVV10, 4% for r²SCAN, 8% for PBEsol, 4% for LDA and 2% for HSE06.", "The free path is searched twice, the second time harder, and the lower sound one is kept. ", "Our DFT code warns that the Berry phases' mesh is coarse, but 2×2×4 k-points changed 7 polarisations by 0.2% at most.", "Another quasi-random arrangement of the dopants changed 12 uniform barriers by 4% on average, and 19 meV per formula unit at most."], "doubts": ["Some of these results are doubtful; see the notes after them."], "starting_state": {"r²SCAN+rVV10": {"a_A": 3.071, "c_A": 5.123, "c_over_a": 1.668, "mean_u": 0.3749, "least_and_most_buckling_of_a_column_A": [0.48, 0.71], "volume_per_cation_site_A3": 20.93, "by_element": {"Al": {"coordination": 4.0, "bond_A": 1.873, "bader_charge_e": 2.5}, "Y": {"coordination": 4.0, "bond_A": 2.159, "bader_charge_e": 1.95}, "N": {"coordination": 3.8, "bond_A": 1.88, "bader_charge_e": -2.45}}, "mean_stress_in_the_plane_GPa": -13.8}, "gap_eV": {"r²SCAN+rVV10": 4.37, "HSE06": 5.16}}, "uniform_reversal": {"by the layered hexagonal structure": {"motion": "Each buckled layer flattens, and buckles the other way.", "barrier_meV_per_formula_unit": {"r²SCAN+rVV10": 630.4, "r²SCAN": 614.9, "PBEsol": 602.9, "LDA": 626.7, "HSE06": 616.3}, "polarisation_uC_per_cm2": {"r²SCAN+rVV10": 142.5, "r²SCAN": 142.0, "PBEsol": 141.8, "LDA": 144.2}, "reversed_state's_energy_meV_per_formula_unit": {"r²SCAN+rVV10": 0.8, "r²SCAN": 0.8, "PBEsol": 0.6, "LDA": 0.7}, "no_field": "In r²SCAN+rVV10, r²SCAN, PBEsol and LDA the band takes another way, or is too irregular for one.", "r²SCAN+rVV10": {"anions'_mean_travel_against_the_cations_A": 1.282, "effective_charge_of_an_anion_over_that_travel_e": -2.9, "images": {"charge_switched_uC_per_cm2": [0.0, 0.7, 5.8, 16.9, 31.7, 49.6, 69.8, 93.2, 122.7, 158.5, 158.5, 177.7, 197.7, 217.6, 236.8, 254.4, 269.6, 280.1, 284.2, 285.0], "energy_meV_per_formula_unit": [0.0, 11.8, 59.9, 149.8, 267.6, 392.0, 498.6, 576.1, 617.8, 630.3, 630.3, 620.4, 582.5, 508.4, 399.8, 270.1, 144.0, 52.9, 10.3, 0.8], "largest_force_left_eV_per_A": 0.04}}, "top": {"r²SCAN+rVV10": {"a_A": 3.071, "c_A": 5.425, "c_over_a": 1.766, "mean_u": 0.5162, "least_and_most_buckling_of_a_column_A": [-0.1, -0.06], "volume_per_cation_site_A3": 22.16, "by_element": {"Al": {"coordination": 3.4, "bond_A": 1.802, "bader_charge_e": 2.49}, "Y": {"coordination": 4.0, "bond_A": 2.173, "bader_charge_e": 2.0}, "N": {"coordination": 3.2, "bond_A": 1.804, "bader_charge_e": -2.45}}, "mean_stress_in_the_plane_GPa": -25.4}, "gap_eV": {"r²SCAN+rVV10": 2.88, "HSE06": 3.56}}}}, "lowest_free_path_found": {"search": "PET-MAD relaxed 10 paths, towards 1 reversed state. The one that was kept, by its r²SCAN+rVV10 top, began as the route by the layered hexagonal structure, taken by single columns. It has 22 high summits in PET-MAD, of which r²SCAN+rVV10 refined 1.", "barrier_meV_per_formula_unit": {"r²SCAN+rVV10": 75.8, "r²SCAN": 71.3, "PBEsol": 76.2, "LDA": 79.4, "HSE06": 72.2}, "r²SCAN+rVV10": {"barrier_eV_per_cell": 3.64, "barrier_over_the_lowest_uniform_one": 0.12, "columns_at_the_top": {"under a fifth of the way": 7, "on their way": 1, "over four fifths of the way": 16}}, "top": {"r²SCAN+rVV10": {"a_A": 3.071, "c_A": 5.239, "c_over_a": 1.706, "mean_u": 0.5467, "least_and_most_buckling_of_a_column_A": [-0.74, 0.77], "volume_per_cation_site_A3": 21.4, "by_element": {"Al": {"coordination": 3.9, "bond_A": 1.864, "bader_charge_e": 2.5}, "Y": {"coordination": 4.0, "bond_A": 2.178, "bader_charge_e": 1.97}, "N": {"coordination": 3.7, "bond_A": 1.871, "bader_charge_e": -2.46}}, "mean_stress_in_the_plane_GPa": -13.8}, "gap_eV": {"r²SCAN+rVV10": 3.95, "HSE06": 4.73}}}, "changes": {"from": "AlN with Y on 8.33% of the cation sites, as a (0001) film at 0% biaxial strain", "the barrier to uniform reversal by the layered hexagonal structure, in meV per formula unit": {"r²SCAN+rVV10": 222.4, "r²SCAN": 202.8, "PBEsol": 236.4, "LDA": 251.8, "HSE06": 214.8, "methods_agree_on_the_sign": "yes"}, "the barrier on the lowest free path found, in meV per formula unit": {"r²SCAN+rVV10": 1.0, "r²SCAN": 0.1, "PBEsol": 2.4, "LDA": 2.6, "HSE06": 0.5, "methods_agree_on_the_sign": "too close to tell"}, "the polarisation that reverses by the layered hexagonal structure, in μC/cm²": {"r²SCAN+rVV10": 15.6, "r²SCAN": 15.3, "PBEsol": 16.1, "LDA": 16.5, "methods_agree_on_the_sign": "yes"}}, "r²SCAN+rVV10_structure_at_the_top_by_the_layered_hexagonal_structure": {"cell_A": [[9.214, 0.0, 0.0], [0.0, 10.639, 0.0], [0.0, 0.0, 10.85]], "fractional_positions": {"Al": "0.0051 0.0017 0.0079; 0.1672 0.2525 0.0084; 0.9930 0.1696 0.1937; 0.1663 0.4268 0.2015; 0.9812 0.9929 0.3868; 0.1633 0.2520 0.3884; 0.9934 0.1709 0.7023; 0.1436 0.4175 0.6938; 0.0041 0.4955 0.9845; 0.1739 0.7530 0.9722; 0.9987 0.6687 0.1601; 0.1704 0.9080 0.2022; 0.9888 0.5003 0.4487; 0.1596 0.7488 0.4498; 0.0056 0.6635 0.7831; 0.1521 0.9145 0.6963; 0.3258 0.9963 0.9580; 0.4916 0.2478 0.9621; 0.3383 0.1632 0.1819; 0.5054 0.4129 0.2146; 0.5182 0.2553 0.4625; 0.3139 0.1575 0.7276; 0.3292 0.4987 0.9508; 0.4992 0.7454 0.9176; 0.3438 0.6658 0.2044; 0.4988 0.9184 0.2164; 0.5070 0.7575 0.5417; 0.3156 0.6743 0.7203; 0.5002 0.9262 0.7251; 0.6585 0.9922 0.9431; 0.8348 0.2467 0.9807; 0.6608 0.1629 0.1576; 0.8203 0.4189 0.1719; 0.6853 0.0033 0.4929; 0.8389 0.2509 0.4417; 0.6706 0.1610 0.7695; 0.8448 0.4119 0.7830; 0.6579 0.5112 0.9316; 0.8218 0.7473 0.9501; 0.8217 0.9122 0.1630; 0.6975 0.4910 0.5448; 0.8537 0.7577 0.5091; 0.6815 0.6733 0.7085; 0.8487 0.9220 0.7636", "Y": "0.3353 0.0029 0.4570; 0.4872 0.4019 0.7215; 0.3367 0.5044 0.4575; 0.6809 0.6698 0.2943", "N": "0.9916 0.9978 0.1992; 0.1687 0.2503 0.2052; 0.9994 0.1609 0.4139; 0.1394 0.4168 0.4035; 0.9980 0.0071 0.7123; 0.1603 0.2535 0.7076; 0.0035 0.1677 0.9984; 0.1776 0.4189 0.0107; 0.9898 0.5007 0.1724; 0.1745 0.7370 0.1794; 0.0041 0.6591 0.4888; 0.1419 0.9047 0.4079; 0.0082 0.4967 0.7771; 0.1569 0.7630 0.7593; 0.9982 0.6690 0.9709; 0.1698 0.9171 0.0086; 0.3345 0.0027 0.2284; 0.4990 0.2547 0.1677; 0.3405 0.2051 0.4368; 0.5336 0.4124 0.5116; 0.3192 0.9945 0.6992; 0.4870 0.2092 0.7727; 0.3257 0.1595 0.9896; 0.4957 0.4175 0.9358; 0.3434 0.5016 0.2341; 0.4866 0.7602 0.2486; 0.3293 0.7034 0.5106; 0.5303 0.9209 0.5342; 0.2994 0.5101 0.6897; 0.5020 0.7458 0.7277; 0.3318 0.6623 0.9332; 0.4867 0.9140 0.9245; 0.6610 0.9994 0.1925; 0.8249 0.2510 0.1795; 0.6773 0.1658 0.4715; 0.8515 0.4046 0.5039; 0.6776 0.9950 0.7603; 0.8344 0.2474 0.7592; 0.6651 0.1608 0.9720; 0.8224 0.4188 0.9677; 0.6711 0.4790 0.2509; 0.8531 0.7584 0.2092; 0.6835 0.6669 0.5315; 0.8389 0.9137 0.4670; 0.6907 0.5079 0.7420; 0.8385 0.7535 0.7667; 0.6549 0.6699 0.9826; 0.8354 0.9180 0.9765"}}, "notes_on_the_results": {"doubts": ["In r²SCAN+rVV10 the band by the layered hexagonal structure turns sharply at its highest image, which thus wasn't climbing when the band ended. So that barrier is only that image's height, and may be no saddle's."]}, "run_times": ["one route's r²SCAN+rVV10 relaxations and elastic bands in our DFT code, with starts and steps from PET-MAD (96 atoms): 1,990 s on 8 vCPUs (AMD EPYC 9755).", "a search for paths with PET-MAD, and its r²SCAN+rVV10 saddles in our DFT code, 2 runs (96 atoms): 2,465 to 5,400 s each on 16 vCPUs (AMD EPYC 9755, Intel Xeon 6975P-C).", "r²SCAN+rVV10 single points in our DFT code, with a search for lower electronic states and Bader charges (96 atoms): 523 s on 8 vCPUs (AMD EPYC 9755).", "the phases, bands and saddle relaxed again in r²SCAN, in our DFT code, with steps from PET-MAD (96 atoms): 3,574 s on 8 vCPUs (AMD EPYC 9755).", "r²SCAN single points in our DFT code, with a search for lower electronic states (96 atoms): 196 s on 8 vCPUs (AMD EPYC 9755).", "the phases, bands and saddle relaxed again in PBEsol, in our DFT code, with steps from PET-MAD (96 atoms): 1,658 s on 8 vCPUs (AMD EPYC 9755).", "PBEsol single points in our DFT code, with a search for lower electronic states (96 atoms): 45 s on 8 vCPUs (AMD EPYC 9755).", "the phases, bands and saddle relaxed again in LDA, in our DFT code, with steps from PET-MAD (96 atoms): 1,257 s on 8 vCPUs (AMD EPYC 9755).", "LDA single points in our DFT code, with a search for lower electronic states (96 atoms): 45 s on 8 vCPUs (AMD EPYC 9755).", "HSE06 single points in our DFT code, with a search for lower electronic states (96 atoms): 24 s on one H100.", "r²SCAN+rVV10 single points in our DFT code, with a search for lower electronic states and Berry phases (96 atoms): 643 s on 8 vCPUs (AMD EPYC 9755).", "r²SCAN single points in our DFT code, with a search for lower electronic states and Berry phases (96 atoms): 737 s on 8 vCPUs (AMD EPYC 9755).", "PBEsol single points in our DFT code, with a search for lower electronic states and Berry phases (96 atoms): 186 s on 8 vCPUs (AMD EPYC 9755).", "LDA single points in our DFT code, with a search for lower electronic states and Berry phases (96 atoms): 117 s on 8 vCPUs (AMD EPYC 9755)."]}